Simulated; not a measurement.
{"material": "amorphous Ge₃₄S₆₆", "family": "selector and phase-change alloys", "design": {"base": "S", "second": "Ge", "second_percent": 34, "third": null, "third_percent": 0, "fourth": null, "fourth_percent": 0}, "nominal_atomic_percent": {"Ge": 34.0, "S": 66.0}, "method": "One cell of this glass, which learned potentials quenched from the melt and DFT then relaxed. One cell's values scatter about the glass's. The melts were cooled under a load, which was chosen to bring six trial glasses near their measured densities. So fast a quench leaves more disorder than a real glass has, and the composition may really crystallise or unmix. VASP then calculated the cells in r²SCAN+rVV10 at one k-point, without spin. A cell counts as relaxed if no force is over 0.15 eV/Å. A learned potential proposes how the ions follow a strain or a field, and directions in which it slides are pinned. That can leave one cell's modulus a fifth too high. The moduli are Voigt's averages, an upper bound. Neighbours are counted within 0.4 Å of the sum of their covalent radii but not across four-membered rings, and their means are over the atoms. The mean bond length averages each kind of bond's median. The formation energy is from the elements' crystals and molecules, whose runs had their own cutoff and k-meshes, with no correction. The electrons' responses are plain r²SCAN's. The spectrum is of independent electrons on a finer mesh, with the empty bands raised by HSE06's shift. Tauc's line is fitted where α is 100,000 to 400,000 per cm. The index is at 1550 nm, from that spectrum alone. The index leaves out the defects' absorption, below the Tauc gap or under 0.25 eV in r²SCAN. A nearly gapless cell's index can be a fifth from the others'.", "check_against_measurements": {"summary": "Against measurements on chalcogenide films and glasses, this method's mean error, and its root-mean-square error in a change, were: density 3% low and 4% (32 cases, and 1 with no value); Young's modulus 14% low and 20% (32 cases); index 7% high and 11% (18 cases); dielectric constant κ 4% high and 24% (8 cases, and 2 with no value); Tauc gap 22% low and 29% (27 cases). Over amorphous materials of all sorts, they were 1% high and 2% for 50 bond lengths, and 1% high and 13% for 53 coordination numbers. Between like materials the Tauc gap did no better than predicting no change. There were too few cases to judge dielectric constant κ. No formation energy or thermal conductivity was compared.", "properties": {"density": {"bar": "met", "least_change_taken_as_resolved": "10%"}, "Young's modulus": {"bar": "missed, with an error in a change of 20%, against a bar of 13% and 44% for predicting no change", "least_change_taken_as_resolved": "22%"}, "refractive index": {"bar": "missed, with an error in a change of 11%, against a bar of 3.5% and 22% for predicting no change", "least_change_taken_as_resolved": "13%"}, "mean bond length": {"bar": "missed, with an error in a change of 2.7% among films, against a bar of 2% and 22% for predicting no change", "least_change_taken_as_resolved": "4%"}, "mean coordination number": {"bar": "missed, with an error in a change of 13% (15% among films), against a bar of 10% and 69% for predicting no change", "least_change_taken_as_resolved": "17%"}}, "failed": {"Tauc gap, between like materials": "an error in a change of 29%, against a bar of 9% and 24% for predicting no change"}}, "atoms_in_the_cell": {"Ge": 34, "S": 66}, "density_g_per_cm3": 2.873, "youngs_modulus_gpa": 23.367, "mean_coordination": 2.68, "mean_bond_length_angstrom": 2.236, "formation_energy_ev_per_atom": -0.291, "static_dielectric_constant": 6.864, "refractive_index": 2.163, "tauc_gap_ev": 2.348, "bulk_modulus_gpa": 15.584, "shear_modulus_gpa": 9.346, "electronic_dielectric_constant": 4.75, "hse06_gap_between_levels_at_gamma_ev": 1.9, "failures": [], "structure_from_the_learned_potential": {"cubic_cell_side_angstrom": 13.783, "positions_angstrom": {"Ge": [[12.773, 7.518, 9.778], [3.558, 3.107, 8.346], [8.804, 3.95, 3.898], [9.898, 7.163, 4.292], [8.231, 8.022, 13.107], [8.685, 10.683, 11.281], [7.668, 0.777, 3.293], [0.374, 7.922, 0.76], [13.302, 8.57, 4.282], [6.203, 6.208, 0.373], [10.556, 0.403, 5.08], [1.248, 13.203, 8.44], [2.057, 3.665, 5.987], [6.303, 10.979, 8.851], [6.435, 6.531, 4.097], [2.913, 12.882, 0.717], [11.984, 7.043, 7.049], [5.134, 5.236, 10.897], [1.904, 7.004, 11.537], [13.244, 12.751, 0.485], [12.518, 5.623, 12.591], [0.835, 1.928, 13.53], [2.024, 10.858, 5.749], [4.298, 0.395, 2.322], [2.44, 3.032, 2.658], [8.287, 1.536, 6.671], [11.286, 10.148, 13.511], [13.364, 2.132, 4.155], [4.024, 13.187, 9.6], [5.545, 11.672, 12.176], [12.855, 0.339, 11.059], [10.273, 2.758, 11.49], [4.941, 9.147, 6.182], [8.014, 3.601, 9.851]], "S": [[11.364, 7.132, 11.467], [4.714, 7.077, 5.402], [11.898, 8.908, 8.28], [8.331, 8.519, 10.956], [10.862, 10.972, 11.482], [0.929, 8.512, 10.232], [3.324, 10.86, 3.895], [6.313, 13.268, 2.096], [11.283, 3.843, 13.166], [2.542, 1.148, 9.295], [13.498, 6.729, 5.452], [7.594, 11.552, 13.043], [4.889, 4.778, 13.049], [11.41, 11.786, 1.238], [5.332, 13.714, 11.31], [13.4, 9.494, 13.201], [5.329, 5.702, 2.346], [2.289, 11.795, 9.823], [8.282, 11.799, 9.42], [12.909, 13.601, 8.847], [2.403, 7.599, 13.613], [10.192, 3.781, 9.496], [4.643, 3.126, 10.277], [1.529, 3.79, 0.746], [13.648, 10.486, 5.375], [10.267, 5.346, 3.024], [8.31, 5.844, 13.571], [1.144, 8.441, 2.768], [0.154, 2.25, 11.4], [11.179, 8.894, 3.662], [0.671, 5.141, 11.516], [5.222, 12.648, 7.81], [12.774, 6.221, 0.946], [0.206, 2.6, 6.377], [2.958, 9.422, 7.174], [9.691, 13.655, 7.075], [12.626, 13.751, 4.826], [6.144, 8.401, 0.06], [6.66, 1.022, 5.246], [8.164, 2.677, 2.207], [1.167, 11.926, 1.668], [4.628, 2.547, 2.306], [2.228, 4.772, 4.047], [9.936, 2.716, 5.512], [9.893, 6.582, 6.437], [7.009, 2.342, 8.259], [3.979, 2.459, 6.292], [2.65, 0.711, 13.023], [1.904, 13.031, 6.34], [9.464, 13.291, 3.39], [5.141, 10.172, 10.583], [8.051, 2.627, 11.845], [13.725, 12.382, 12.12], [5.214, 10.809, 4.721], [12.905, 1.108, 0.892], [7.235, 4.764, 5.23], [9.757, 8.883, 0.702], [7.072, 5.643, 9.86], [12.82, 5.661, 8.556], [3.766, 6.846, 10.258], [1.716, 1.164, 3.51], [2.333, 4.858, 7.911], [7.93, 8.122, 3.737], [6.704, 9.232, 7.531], [4.015, 11.11, 13.714], [10.687, 0.569, 11.474]]}}, "structure_relaxed_by_dft": {"cubic_cell_side_angstrom": 13.839, "positions_angstrom": {"Ge": [[12.842, 7.528, 9.807], [3.582, 3.156, 8.323], [8.835, 3.968, 3.95], [9.931, 7.194, 4.323], [8.28, 8.052, 13.165], [8.691, 10.716, 11.337], [7.694, 0.725, 3.259], [0.334, 7.953, 0.74], [13.332, 8.608, 4.291], [6.286, 6.194, 0.384], [10.608, 0.432, 5.17], [1.306, 13.254, 8.46], [2.079, 3.738, 5.922], [6.314, 11.026, 8.9], [6.49, 6.564, 4.108], [3.104, 13.07, 1.037], [12.062, 7.038, 7.062], [5.126, 5.234, 10.97], [1.894, 7.02, 11.598], [13.393, 12.776, 0.493], [12.562, 5.64, 12.622], [0.904, 1.896, 13.603], [2.029, 10.871, 5.76], [4.357, 0.206, 3.08], [2.464, 3.006, 2.615], [8.278, 1.557, 6.68], [11.332, 10.218, 13.563], [13.284, 2.249, 4.171], [4.066, 13.255, 9.661], [5.521, 11.725, 12.27], [12.968, 0.346, 11.102], [10.328, 2.785, 11.463], [4.956, 9.193, 6.185], [8.016, 3.623, 9.863]], "S": [[11.401, 7.139, 11.478], [4.706, 7.149, 5.325], [11.979, 8.916, 8.29], [8.352, 8.537, 11.008], [10.882, 11.009, 11.522], [0.935, 8.531, 10.261], [3.3, 10.734, 3.891], [6.403, 13.428, 1.948], [11.354, 3.836, 13.163], [2.583, 1.145, 9.315], [13.543, 6.733, 5.426], [7.606, 11.561, 13.096], [4.945, 4.764, 13.127], [11.507, 11.826, 1.239], [5.404, 13.767, 11.345], [13.432, 9.506, 13.203], [5.535, 5.55, 2.366], [2.339, 11.847, 9.86], [8.328, 11.801, 9.444], [13.021, 13.679, 8.875], [2.38, 7.611, 13.681], [10.196, 3.857, 9.483], [4.571, 3.149, 10.324], [1.417, 3.811, 0.767], [13.694, 10.511, 5.41], [10.272, 5.391, 3.038], [8.393, 5.863, 13.575], [1.1, 8.472, 2.757], [0.2, 2.255, 11.452], [11.198, 8.946, 3.71], [0.654, 5.158, 11.538], [5.267, 12.708, 7.853], [12.785, 6.249, 0.926], [0.149, 2.858, 6.378], [2.973, 9.447, 7.209], [9.692, 13.757, 7.156], [12.699, 0.068, 5.017], [6.197, 8.399, 0.102], [6.679, 1.015, 5.239], [8.216, 2.706, 2.271], [1.206, 11.944, 1.675], [4.505, 2.372, 2.158], [2.29, 4.821, 3.99], [9.963, 2.76, 5.597], [9.957, 6.59, 6.47], [6.979, 2.421, 8.245], [3.95, 2.443, 6.275], [2.637, 0.625, 13.142], [1.944, 13.052, 6.339], [9.598, 13.427, 3.416], [5.166, 10.217, 10.634], [8.105, 2.621, 11.845], [13.763, 12.399, 12.143], [5.172, 10.864, 4.717], [12.962, 1.076, 0.84], [7.301, 4.844, 5.308], [9.782, 8.968, 0.705], [7.05, 5.661, 9.912], [12.918, 5.667, 8.584], [3.747, 6.852, 10.325], [1.509, 1.276, 3.552], [2.427, 4.945, 7.847], [7.973, 8.19, 3.801], [6.713, 9.289, 7.548], [3.959, 11.216, 13.718], [10.761, 0.6, 11.399]]}}, "run_times": ["melt and quench on a learned NEP in LAMMPS, and an anneal on PET-MAD-S 1.6, 6 runs (100 atoms): 1,527 to 1,559 s each on 4 vCPUs (AMD EPYC).", "r²SCAN+rVV10 relaxation in VASP, 6 runs (100 atoms): 281 to 1,225 s each on 16 vCPUs (AMD EPYC, Intel Xeon).", "r²SCAN response to a field in VASP, 4 runs (100 atoms): 1,811 to 2,514 s each on 16 vCPUs (AMD EPYC, Intel Xeon).", "r²SCAN+rVV10 force constants in VASP, 4 runs (100 atoms): 588 to 838 s each on 16 vCPUs (AMD EPYC, Intel Xeon).", "r²SCAN+rVV10 elastic constants in VASP, 6 runs (100 atoms): 612 to 1,192 s each on 16 vCPUs (AMD EPYC, Intel Xeon).", "HSE06 levels in VASP, 4 runs (100 atoms): 140 to 203 s each on 16 vCPUs (AMD EPYC, Intel Xeon).", "r²SCAN optical spectrum in VASP, 4 runs (100 atoms): 380 to 779 s each on 16 vCPUs (AMD EPYC, Intel Xeon)."]}